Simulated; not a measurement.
{"formula": "SmIr2Si2", "space_group": "I4/mmm", "property": "Mössbauer parameters", "of": {"nucleus": "193Ir"}, "method": {"name": "r²SCAN", "program": "our DFT code", "known_error": "These runs use's own PAW data, which differ from the ground state's."}, "notes": ["Spin–orbit coupling is left out, which can move the gradients at and beside Ir. In our tests it moved some heavy elements' by next to nothing, and Bi's in Bi₂Se₃ by over half.", "The remaining notes are on the crystal's structure and ground state.", "Sm is calculated as trivalent, with its 4f electrons held in the core, so their moment and levels are left out. Its PAW file is pslibrary's, regenerated with an added f projector that was set by agreement with VASP.", "The ground state's values with spin–orbit coupling are our DFT code's without it, plus the changes that VASP finds in r²SCAN, since our DFT code can't add it with our PAW files that hold 4f electrons in the core."], "caution": "The crystal's structure or ground state is in some doubt; see the notes after the results.", "values": {"sites": {"Ir": {"isomer_shift_mm_per_s": -0.1, "quadrupole_splitting_mm_per_s": -0.56, "Vzz_1e21_V_per_m2": -3.66, "asymmetry": 0, "Vzz_axis": "along c"}}}, "structure": {"cell": {"a": 4.084, "c": 10.049}, "sites": [["Sm", "2a", 0, 0, 0], ["Ir", "4d", 0, 0.5, 0.25], ["Si", "4e", 0, 0, 0.3759]], "relaxed_in": "r²SCAN", "starting_structure": "a calculated one from the Materials Project"}, "ground_state": {"method": "r²SCAN", "program": "our DFT code", "energy_above_hull_meV_per_atom": 0, "magnetic_order_without_4f_moments": "none"}, "notes_on_the_results": {"notes": ["The parameters are for atoms at rest. Velocities are for the γ ray of 73 keV. The splitting has the sign of eQVzz, for the ground level's tabulated quadrupole moment Q of +751 mb (Stone, IAEA, INDC(NDS)-0833, 2021).", "By Löwdin's projections in our DFT code, Ir's d orbitals hold 8.08 electrons, and dxy + dx²−y² − (dxz + dyz)/2 − dz² is −0.14, with z along the axis of Vzz. These counts move charge from anions to cations, so they compare only between sites with like neighbours, and to about 0.03 electron. A positive imbalance makes Vzz more positive, but uneven p orbitals, which aren't counted, often outweigh it.", "The isomer shift is against Ir metal, from the density at the nucleus by a straight line that is fitted to the measured shifts of 7 sites. So few sites make the known error itself unsure, and five of them are complex ions, which we calculated in salts of our own choice. Any hyperfine field from the 4f moments of Sm is left out.", "The remaining notes are on the crystal's structure and ground state.", "Learned potentials relaxed some other structures of this formula and put them higher, and DFT didn't calculate them, so one may still be lower."]}, "run_times": {"this_property": ["Our DFT code, r²SCAN single point with electric field gradients (5 atoms, 4,608 k-points): 53 s on 4 vCPUs (Intel Xeon).", "Our DFT code, r²SCAN single point with electric field gradients on a coarser k-mesh as a check (5 atoms, 2,304 k-points): 13 s on 4 vCPUs (Intel Xeon).", "Our DFT code, r²SCAN single point (5 atoms, 1,125 k-points): 10 s on 4 vCPUs (AMD EPYC).", "Together these used 5.1 vCPU-minutes."]}}